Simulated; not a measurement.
{"material": "β-Al₀.₇₅In₀.₂₅GaO₃/β-In₀.₂₅Ga₁.₇₅O₃ on β-Al₀.₇₅In₀.₂₅GaO₃(010)", "family": "junctions of β-Ga₂O₃'s alloys", "design": {"substrate": "beta-Al0.75In0.25GaO3", "face": "010", "first": "beta-Al0.75In0.25GaO3", "second": "beta-In0.25Ga1.75O3"}, "junction": "β-Al₀.₇₅In₀.₂₅GaO₃/β-In₀.₂₅Ga₁.₇₅O₃ on β-Al₀.₇₅In₀.₂₅GaO₃(010)", "structure": "β-gallia", "substrate": "β-Al₀.₇₅In₀.₂₅GaO₃", "face": "(010)", "method": {"program": "dft", "version": "0.2.0 for most permittivities and relaxations of superlattices", "settings": "PAW at 520 eV. Each layer is relaxed in r²SCAN as a strained bulk crystal. Its band edges are those of a dielectric-dependent hybrid, which is PBE0 with its share of exact exchange set once to the inverse of the layer's electronic permittivity in r²SCAN. r²SCAN adds the shifts from a finer k-mesh and from spin–orbit coupling. The potentials at the atoms of an r²SCAN superlattice line up the two layers, whose middles are held while the interfaces relax, and the barriers are the mean of its two interfaces'."}, "check_against_measurements": {"summary": "The barrier for electrons was compared with 10 measured junctions of β-(Al,Ga)₂O₃ on β-Ga₂O₃ (Bhuiyan et al., 2020, 2021 and 2023; Wakabayashi et al., 2018), each a valence offset from photoemission plus measured gaps, with up to 52% Al, which was rounded to eighths. Its mean error was 0.07 eV in a value and 0.12 eV in a change between two junctions, but nine of the ten come from one laboratory and are uncertain by 0.15 to 0.2 eV, and four are on (100), which isn't offered here since its calculated value depends by up to 0.2 eV on where the alloy's cell is cut. The barrier for holes, on which the type of alignment rests, failed its check, and the face's effect, alloys with In or more Al, other substrates and the gaps are unchecked.", "properties": {"barrier for electrons": {"bar": "met", "least_change_taken_as_resolved": "0.2 eV"}}, "failed": {"barrier for holes": "an error in a change of 0.133 eV, against a bar of 0.06 and 0.125 for predicting no change"}}, "warnings": "An alloy is one small ordered cell, the interfaces are undoped, and the atoms don't vibrate. Whether a layer could be grown, or would relax its strain, separate or take another structure, is untested.", "definitions": "The barrier for electrons is the second layer's conduction edge less the first's, and that for holes is the first's valence edge less the second's. Of the four methods, the last is the result, and the only one that the check against measurements speaks of. The substrate only sets the lattice in the plane. Strain is positive under tension, against a lattice that in an alloy is interpolated linearly between calculated ones.", "barriers_from_the_first_layer_into_the_second_eV": {"r²SCAN": {"electrons": -0.683, "holes": 0.208}, "HSE06": {"electrons": -0.643, "holes": 0.194}, "dielectric-dependent hybrid": {"electrons": -0.737, "holes": 0.03}, "that hybrid with spin–orbit coupling": {"electrons": -0.737, "holes": 0.03}}, "calculated_alignment": "between straddling and staggered, as one barrier is under 0.1 eV", "layers": [{"material": "β-Al₀.₇₅In₀.₂₅GaO₃", "is_an_ordered_model_of_an_alloy": true, "strains_along_the_cell_vectors_in_the_plane_percent": [0.0, 0.0], "principal_strains_in_the_plane_percent": [0.0, 0.0], "strain_along_the_growth_percent": -0.49, "mean_bonds_A": {"In–O": 2.13, "Al–O": 1.947, "Ga–O in tetrahedra": 1.844}, "electronic_permittivity_r2scan": 3.49, "share_of_exact_exchange": 0.287, "orbitals_of_the_edges_r2scan": {"valence": {"O 2p": 0.982, "Ga 3d": 0.01}, "conduction": {"O 2s": 0.294, "O 2p": 0.073, "In 5s": 0.153, "Al 3s": 0.122, "Ga 4s": 0.344, "Ga 4p": 0.009}}, "gap_eV": {"r²SCAN": 3.335, "HSE06": 4.442, "dielectric-dependent hybrid": 5.547, "that hybrid with spin–orbit coupling": 5.548}, "structure_before_relaxing_A": {"symbols": ["O", "O", "O", "O", "O", "O", "O", "O", "O", "O", "O", "O", "In", "Al", "Al", "Al", "Ga", "Ga", "Ga", "Ga"], "cell": [[5.79, 0.0, 0.0], [-2.845791, 11.933369, 0.0], [0.0, 0.0, 3.037]], "positions": [[0.167344, 1.969006, 0.0], [2.767448, 2.064473, 0.0], [0.076518, 5.918951, 0.0], [2.867691, 6.014418, 0.0], [0.176761, 9.868896, 0.0], [2.776865, 9.964363, 0.0], [4.290587, 0.047733, 1.5185], [1.599656, 3.902212, 1.5185], [4.19976, 3.997679, 1.5185], [-1.255551, 7.93569, 1.5185], [1.344553, 8.031157, 1.5185], [-1.346378, 11.885636, 1.5185], [3.004371, 4.057345, 0.0], [-0.060162, 7.876024, 0.0], [1.362733, 1.909339, 1.5185], [1.581476, 10.02403, 1.5185], [4.346929, 1.074003, 0.0], [-1.40272, 10.859366, 0.0], [0.020176, 4.892681, 1.5185], [2.924033, 7.040688, 1.5185]]}, "structure_after_relaxing_A": {"symbols": ["O", "O", "O", "O", "O", "O", "O", "O", "O", "O", "O", "O", "In", "Al", "Al", "Al", "Ga", "Ga", "Ga", "Ga"], "cell": [[5.79, 0.0, 0.0], [-2.845791, 11.933369, 0.0], [0.0, 0.0, 3.022105]], "positions": [[0.161648, 1.794958, -0.0], [2.673943, 1.900248, -0.0], [0.14448, 6.068286, 0.0], [2.919222, 6.204329, 0.0], [0.187159, 9.857999, -0.0], [2.715973, 9.954465, -0.0], [4.26565, -0.07098, 1.511052], [1.460451, 3.779613, 1.511052], [4.383364, 3.977913, 1.511052], [-1.143533, 7.99454, 1.511052], [1.336253, 8.132094, 1.511052], [-1.394857, 11.852549, 1.511052], [2.978129, 4.076707, 0.0], [0.004261, 7.948561, 0.0], [1.295653, 1.781348, 1.511052], [1.540155, 10.031874, 1.511052], [4.304867, 0.977028, -0.0], [-1.437656, 10.811824, -0.0], [0.067707, 5.015073, 1.511052], [2.979221, 7.245262, 1.511052]]}}, {"material": "β-In₀.₂₅Ga₁.₇₅O₃", "is_an_ordered_model_of_an_alloy": true, "strains_along_the_cell_vectors_in_the_plane_percent": [-1.21, -1.35], "principal_strains_in_the_plane_percent": [-1.41, -1.19], "strain_along_the_growth_percent": 0.89, "mean_bonds_A": {"In–O": 2.131, "Ga–O": 2.002, "Ga–O in tetrahedra": 1.84}, "electronic_permittivity_r2scan": 3.8, "share_of_exact_exchange": 0.263, "orbitals_of_the_edges_r2scan": {"valence": {"O 2p": 0.984, "Ga 3d": 0.011}, "conduction": {"O 2s": 0.313, "O 2p": 0.017, "In 5s": 0.104, "Ga 4s": 0.558, "Ga 4p": 0.007}}, "gap_eV": {"r²SCAN": 2.86, "HSE06": 3.993, "dielectric-dependent hybrid": 4.84, "that hybrid with spin–orbit coupling": 4.841}, "structure_before_relaxing_A": {"symbols": ["O", "O", "O", "O", "O", "O", "O", "O", "O", "O", "O", "O", "In", "Ga", "Ga", "Ga", "Ga", "Ga", "Ga", "Ga"], "cell": [[5.79, 0.0, 0.0], [-2.845791, 11.933369, 0.0], [0.0, 0.0, 3.110313]], "positions": [[0.167344, 1.969006, 0.0], [2.767448, 2.064473, 0.0], [0.076518, 5.918951, 0.0], [2.867691, 6.014418, 0.0], [0.176761, 9.868896, 0.0], [2.776865, 9.964363, 0.0], [4.290587, 0.047733, 1.555156], [1.599656, 3.902212, 1.555156], [4.19976, 3.997679, 1.555156], [-1.255551, 7.93569, 1.555156], [1.344553, 8.031157, 1.555156], [-1.346378, 11.885636, 1.555156], [3.004371, 4.057345, 0.0], [-0.060162, 7.876024, 0.0], [1.362733, 1.909339, 1.555156], [1.581476, 10.02403, 1.555156], [4.346929, 1.074003, 0.0], [-1.40272, 10.859366, 0.0], [0.020176, 4.892681, 1.555156], [2.924033, 7.040688, 1.555156]]}, "structure_after_relaxing_A": {"symbols": ["O", "O", "O", "O", "O", "O", "O", "O", "O", "O", "O", "O", "In", "Ga", "Ga", "Ga", "Ga", "Ga", "Ga", "Ga"], "cell": [[5.79, 0.0, 0.0], [-2.845791, 11.933369, 0.0], [0.0, 0.0, 3.113435]], "positions": [[0.127015, 1.851336, -0.0], [2.700373, 1.920582, -0.0], [0.121207, 5.982979, 0.0], [2.917779, 6.195144, 0.0], [0.18041, 9.886095, 0.0], [2.768353, 9.946341, -0.0], [4.282603, 0.005569, 1.556718], [1.505726, 3.837043, 1.556718], [4.364935, 3.972031, 1.556718], [-1.204676, 7.989321, 1.556718], [1.342751, 8.083759, 1.556718], [-1.394219, 11.82038, 1.556718], [2.998909, 4.07687, 0.0], [-0.032932, 7.91905, 0.0], [1.289533, 1.809584, 1.556718], [1.575054, 10.040787, 1.556718], [4.302573, 0.989665, -0.0], [-1.419101, 10.837299, -0.0], [0.059866, 4.989955, 1.556718], [2.95593, 7.179901, 1.556718]]}}], "superlattice": {"thicknesses_A": {"β-Al₀.₇₅In₀.₂₅GaO₃": 10.6, "β-In₀.₂₅Ga₁.₇₅O₃": 10.9}, "atoms_held": [2, 5, 9, 12, 16, 19, 22, 25, 29, 32, 36, 39, 44, 47, 50, 53, 58, 61, 64, 67, 71, 74, 78, 81, 85, 88, 93, 96, 100, 103, 107, 110, 113, 116, 121, 124, 127, 130, 135, 138], "structure_before_relaxing_A": {"symbols": ["O", "O", "O", "O", "O", "O", "O", "O", "O", "O", "O", "O", "O", "O", "O", "O", "O", "O", "O", "O", "O", "O", "O", "O", "O", "O", "O", "O", "O", "O", "O", "O", "O", "O", "O", "O", "O", "O", "O", "O", "O", "O", "In", "In", "In", "In", "Al", "Al", "Al", "Al", "Al", "Al", "Al", "Al", "Al", "Al", "Ga", "Ga", "Ga", "Ga", "Ga", "Ga", "Ga", "Ga", "Ga", "Ga", "Ga", "Ga", "Ga", "Ga", "O", "O", "O", "O", "O", "O", "O", "O", "O", "O", "O", "O", "O", "O", "O", "O", "O", "O", "O", "O", "O", "O", "O", "O", "O", "O", "O", "O", "O", "O", "O", "O", "O", "O", "O", "O", "O", "O", "O", "O", "O", "O", "In", "In", "In", "Ga", "Ga", "Ga", "Ga", "Ga", "Ga", "Ga", "Ga", "Ga", "Ga", "Ga", "Ga", "Ga", "Ga", "Ga", "Ga", "Ga", "Ga", "Ga", "Ga", "Ga", "Ga", "Ga", "Ga", "Ga"], "cell": [[5.79, 0.0, 0.0], [-2.845791, 11.933369, 0.0], [0.0, 0.0, 21.47439]], "positions": [[0.161648, 1.794958, 0.0], [0.161648, 1.794958, 3.022105], [0.161648, 1.794958, 6.04421], [0.161648, 1.794958, 9.066315], [2.673943, 1.900248, 3.022105], [2.673943, 1.900248, 6.04421], [2.673943, 1.900248, 9.066315], [0.14448, 6.068286, 0.0], [0.14448, 6.068286, 3.022105], [0.14448, 6.068286, 6.04421], [0.14448, 6.068286, 9.066315], [2.919222, 6.204329, 3.022105], [2.919222, 6.204329, 6.04421], [2.919222, 6.204329, 9.066315], [0.187159, 9.857999, 0.0], [0.187159, 9.857999, 3.022105], [0.187159, 9.857999, 6.04421], [0.187159, 9.857999, 9.066315], [2.715973, 9.954465, 3.022105], [2.715973, 9.954465, 6.04421], [2.715973, 9.954465, 9.066315], [1.419859, 11.862389, 1.511052], [1.419859, 11.862389, 4.533157], [1.419859, 11.862389, 7.555262], [1.460451, 3.779613, 1.511052], [1.460451, 3.779613, 4.533157], [1.460451, 3.779613, 7.555262], [1.460451, 3.779613, 10.577367], [4.383364, 3.977913, 1.511052], [4.383364, 3.977913, 4.533157], [4.383364, 3.977913, 7.555262], [-1.143533, 7.99454, 1.511052], [-1.143533, 7.99454, 4.533157], [-1.143533, 7.99454, 7.555262], [-1.143533, 7.99454, 10.577367], [1.336253, 8.132094, 1.511052], [1.336253, 8.132094, 4.533157], [1.336253, 8.132094, 7.555262], [-1.394857, 11.852549, 1.511052], [-1.394857, 11.852549, 4.533157], [-1.394857, 11.852549, 7.555262], [-1.394857, 11.852549, 10.577367], [2.978129, 4.076707, 0.0], [2.978129, 4.076707, 3.022105], [2.978129, 4.076707, 6.04421], [2.978129, 4.076707, 9.066315], [0.004261, 7.948561, 3.022105], [0.004261, 7.948561, 6.04421], [0.004261, 7.948561, 9.066315], [1.295653, 1.781348, 1.511052], [1.295653, 1.781348, 4.533157], [1.295653, 1.781348, 7.555262], [1.540155, 10.031874, 1.511052], [1.540155, 10.031874, 4.533157], [1.540155, 10.031874, 7.555262], [1.540155, 10.031874, 10.577367], [4.304867, 0.977028, 0.0], [4.304867, 0.977028, 3.022105], [4.304867, 0.977028, 6.04421], [4.304867, 0.977028, 9.066315], [-1.437656, 10.811824, 3.022105], [-1.437656, 10.811824, 6.04421], [-1.437656, 10.811824, 9.066315], [0.067707, 5.015073, 1.511052], [0.067707, 5.015073, 4.533157], [0.067707, 5.015073, 7.555262], [2.979221, 7.245262, 1.511052], [2.979221, 7.245262, 4.533157], [2.979221, 7.245262, 7.555262], [2.979221, 7.245262, 10.577367], [0.127015, 1.851336, 12.134085], [0.127015, 1.851336, 15.24752], [0.127015, 1.851336, 18.360955], [2.700373, 1.920582, 12.134085], [2.700373, 1.920582, 15.24752], [2.700373, 1.920582, 18.360955], [2.700373, 1.920582, -0.0], [0.121207, 5.982979, 12.134085], [0.121207, 5.982979, 15.24752], [0.121207, 5.982979, 18.360955], [2.917779, 6.195144, 12.134085], [2.917779, 6.195144, 15.24752], [2.917779, 6.195144, 18.360955], [2.917779, 6.195144, -0.0], [0.18041, 9.886095, 12.134085], [0.18041, 9.886095, 15.24752], [0.18041, 9.886095, 18.360955], [2.768353, 9.946341, 12.134085], [2.768353, 9.946341, 15.24752], [2.768353, 9.946341, 18.360955], [2.768353, 9.946341, -0.0], [4.282603, 0.005569, 10.577368], [4.282603, 0.005569, 13.690803], [4.282603, 0.005569, 16.804238], [4.282603, 0.005569, 19.917673], [1.505726, 3.837043, 13.690803], [1.505726, 3.837043, 16.804238], [1.505726, 3.837043, 19.917673], [4.364935, 3.972031, 10.577368], [4.364935, 3.972031, 13.690803], [4.364935, 3.972031, 16.804238], [4.364935, 3.972031, 19.917673], [-1.204676, 7.989321, 13.690803], [-1.204676, 7.989321, 16.804238], [-1.204676, 7.989321, 19.917673], [1.342751, 8.083759, 10.577368], [1.342751, 8.083759, 13.690803], [1.342751, 8.083759, 16.804238], [1.342751, 8.083759, 19.917673], [-1.394219, 11.82038, 13.690803], [-1.394219, 11.82038, 16.804238], [-1.394219, 11.82038, 19.917673], [2.998909, 4.07687, 12.134085], [2.998909, 4.07687, 15.24752], [2.998909, 4.07687, 18.360955], [-0.032932, 7.91905, 12.134085], [-0.032932, 7.91905, 15.24752], [-0.032932, 7.91905, 18.360955], [-0.032932, 7.91905, -0.0], [1.289533, 1.809584, 10.577368], [1.289533, 1.809584, 13.690803], [1.289533, 1.809584, 16.804238], [1.289533, 1.809584, 19.917673], [1.575054, 10.040787, 13.690803], [1.575054, 10.040787, 16.804238], [1.575054, 10.040787, 19.917673], [4.302573, 0.989665, 12.134085], [4.302573, 0.989665, 15.24752], [4.302573, 0.989665, 18.360955], [-1.419101, 10.837299, 12.134085], [-1.419101, 10.837299, 15.24752], [-1.419101, 10.837299, 18.360955], [-1.419101, 10.837299, -0.0], [0.059866, 4.989955, 10.577368], [0.059866, 4.989955, 13.690803], [0.059866, 4.989955, 16.804238], [0.059866, 4.989955, 19.917673], [2.95593, 7.179901, 13.690803], [2.95593, 7.179901, 16.804238], [2.95593, 7.179901, 19.917673]]}, "structure_after_relaxing_A": {"symbols": ["O", "O", "O", "O", "O", "O", "O", "O", "O", "O", "O", "O", "O", "O", "O", "O", "O", "O", "O", "O", "O", "O", "O", "O", "O", "O", "O", "O", "O", "O", "O", "O", "O", "O", "O", "O", "O", "O", "O", "O", "O", "O", "In", "In", "In", "In", "Al", "Al", "Al", "Al", "Al", "Al", "Al", "Al", "Al", "Al", "Ga", "Ga", "Ga", "Ga", "Ga", "Ga", "Ga", "Ga", "Ga", "Ga", "Ga", "Ga", "Ga", "Ga", "O", "O", "O", "O", "O", "O", "O", "O", "O", "O", "O", "O", "O", "O", "O", "O", "O", "O", "O", "O", "O", "O", "O", "O", "O", "O", "O", "O", "O", "O", "O", "O", "O", "O", "O", "O", "O", "O", "O", "O", "O", "O", "In", "In", "In", "Ga", "Ga", "Ga", "Ga", "Ga", "Ga", "Ga", "Ga", "Ga", "Ga", "Ga", "Ga", "Ga", "Ga", "Ga", "Ga", "Ga", "Ga", "Ga", "Ga", "Ga", "Ga", "Ga", "Ga", "Ga"], "cell": [[5.79, 0.0, 0.0], [-2.845791, 11.933369, 0.0], [0.0, 0.0, 21.47439]], "positions": [[0.144513, 1.820058, 0.037728], [0.162196, 1.803501, 3.026831], [0.161648, 1.794958, 6.04421], [0.130118, 1.815389, 9.016006], [2.675312, 1.898316, 3.028823], [2.673943, 1.900248, 6.04421], [2.68731, 1.907174, 9.020034], [0.132713, 5.995813, -0.036726], [0.140709, 6.05608, 3.013046], [0.14448, 6.068286, 6.04421], [0.137899, 6.063577, 9.081313], [2.911368, 6.191096, 3.028495], [2.919222, 6.204329, 6.04421], [2.914754, 6.195173, 9.076829], [0.1899, 9.894145, 0.03459], [0.188123, 9.862908, 3.029545], [0.187159, 9.857999, 6.04421], [0.186891, 9.860021, 9.06619], [2.716732, 9.966412, 3.033814], [2.715973, 9.954465, 6.04421], [2.706939, 9.969373, 9.063518], [1.426055, 11.86644, 1.509098], [1.419859, 11.862389, 4.533157], [1.41389, 11.855683, 7.550131], [1.471523, 3.778512, 1.501691], [1.460451, 3.779613, 4.533157], [1.467591, 3.786082, 7.560266], [1.489585, 3.838025, 10.609467], [4.371189, 3.973773, 1.495835], [4.383364, 3.977913, 4.533157], [4.383306, 3.993783, 7.556617], [-1.174979, 7.990734, 1.5677], [-1.143533, 7.99454, 4.533157], [-1.143557, 7.991414, 7.554062], [-1.173502, 7.990897, 10.53842], [1.346111, 8.131173, 1.560936], [1.336253, 8.132094, 4.533157], [1.338111, 8.127949, 7.55547], [-1.393809, 11.864261, 1.510823], [-1.394857, 11.852549, 4.533157], [-1.397402, 11.849762, 7.559574], [-1.394386, 11.81812, 10.600149], [2.983087, 4.075894, -0.030902], [2.98038, 4.072395, 3.019664], [2.978129, 4.076707, 6.04421], [2.992183, 4.074169, 9.079396], [0.009392, 7.943022, 3.036943], [0.004261, 7.948561, 6.04421], [0.008617, 7.946025, 9.058684], [1.308661, 1.789411, 1.526477], [1.295653, 1.781348, 4.533157], [1.304877, 1.782759, 7.539148], [1.541389, 10.033851, 1.532694], [1.540155, 10.031874, 4.533157], [1.540635, 10.029088, 7.551383], [1.539983, 10.033779, 10.575705], [4.301789, 0.985017, 0.001542], [4.309451, 0.977542, 3.023389], [4.304867, 0.977028, 6.04421], [4.295256, 0.960526, 9.063799], [-1.435025, 10.814174, 3.020293], [-1.437656, 10.811824, 6.04421], [-1.439347, 10.80209, 9.06851], [0.066314, 4.990208, 1.508146], [0.067707, 5.015073, 4.533157], [0.075098, 5.017435, 7.560454], [2.963062, 7.221708, 1.509932], [2.979221, 7.245262, 4.533157], [2.9812, 7.234914, 7.563403], [2.96194, 7.223748, 10.598897], [0.109728, 1.836833, 12.140064], [0.127015, 1.851336, 15.24752], [0.125669, 1.846952, 18.363373], [2.695654, 1.918506, 12.140141], [2.700373, 1.920582, 15.24752], [2.695985, 1.91537, 18.363331], [2.685895, 1.908786, 0.035743], [0.129421, 6.005962, 12.154378], [0.121207, 5.982979, 15.24752], [0.119055, 5.990193, 18.354042], [2.9255, 6.213553, 12.139314], [2.917779, 6.195144, 15.24752], [2.916764, 6.191264, 18.356718], [2.922343, 6.204902, -0.024407], [0.189001, 9.890599, 12.083926], [0.18041, 9.886095, 15.24752], [0.183905, 9.890253, 18.358069], [2.732582, 9.945381, 12.074459], [2.768353, 9.946341, 15.24752], [2.76866, 9.943877, 18.364188], [2.744033, 9.946332, 0.046987], [4.273077, -0.057735, 10.601399], [4.275033, -0.005239, 13.697406], [4.282603, 0.005569, 16.804238], [4.28228, 0.007134, 19.914352], [1.502177, 3.835419, 13.695973], [1.505726, 3.837043, 16.804238], [1.494306, 3.825491, 19.903903], [4.38028, 3.975912, 10.612821], [4.366486, 3.976765, 13.696979], [4.364935, 3.972031, 16.804238], [4.365972, 3.956872, 19.903493], [-1.208331, 8.014218, 13.68618], [-1.204676, 7.989321, 16.804238], [-1.20959, 8.014142, 19.912607], [1.345466, 8.134711, 10.544705], [1.342365, 8.092617, 13.687382], [1.342751, 8.083759, 16.804238], [1.34216, 8.096277, 19.914351], [-1.404098, 11.804664, 13.684416], [-1.394219, 11.82038, 16.804238], [-1.39919, 11.808513, 19.913613], [2.995178, 4.082876, 12.14898], [2.998909, 4.07687, 15.24752], [2.994691, 4.068736, 18.354544], [-0.035477, 7.933753, 12.122834], [-0.032932, 7.91905, 15.24752], [-0.031264, 7.928597, 18.359063], [-0.032584, 7.930467, -0.006817], [1.268896, 1.800662, 10.584705], [1.285314, 1.800221, 13.68532], [1.289533, 1.809584, 16.804238], [1.273579, 1.796657, 19.930977], [1.58173, 10.038111, 13.678002], [1.575054, 10.040787, 16.804238], [1.58425, 10.047297, 19.930397], [4.287055, 0.964765, 12.132678], [4.302573, 0.989665, 15.24752], [4.299231, 0.989236, 18.35871], [-1.437014, 10.812691, 12.132439], [-1.419101, 10.837299, 15.24752], [-1.417916, 10.832947, 18.355685], [-1.431196, 10.829522, -0.003806], [0.059881, 5.019027, 10.598508], [0.06141, 4.991527, 13.694171], [0.059866, 4.989955, 16.804238], [0.053389, 4.986369, 19.899503], [2.957765, 7.188491, 13.697702], [2.95593, 7.179901, 16.804238], [2.955769, 7.19052, 19.900094]]}}, "run_times": ["r²SCAN relaxation of a strained layer in the DFT code, 2 runs (20 atoms): 53 to 61 s each on 16 vCPUs (Intel Xeon).", "r²SCAN bands and permittivity of a strained layer in the DFT code, 2 runs (20 atoms): 98 to 137 s each on 16 vCPUs (AMD EPYC, Intel Xeon).", "r²SCAN, HSE06, dielectric-dependent hybrid and spin–orbit levels of a strained layer in the DFT code, 2 runs (20 atoms): 82 to 141 s each on 16 vCPUs (AMD EPYC).", "r²SCAN relaxation of the superlattice (140 atoms): 102 s on 16 vCPUs (AMD EPYC)."]}